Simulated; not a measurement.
{"formula": "Ba2V2OSe2F2", "space_group": "I4/mmm", "property": "band gap", "method": {"name": "HSE06, without phonons or spin–orbit coupling", "program": "dft", "known_error": "In our tests on seven magnetic oxides of Ti or V, HSE06's gap was 0.9 to 2.2 eV wider than the measured one."}, "notes": ["HSE06 can hold up moments and open a false gap in a compound that is really a metal, as many with one d electron or a mixed valence are.", "Coordinates of k are in the reciprocal axes of the conventional cell.", "The remaining notes are on the crystal's structure and ground state.", "r²SCAN can choose the wrong magnetic order, or give one to a crystal that really has none."], "structure": {"cell": {"a": 4.222, "c": 19.277}, "sites": [["Ba", "4e", 0, 0, 0.1686], ["V", "4c", 0, 0.5, 0], ["O", "2a", 0, 0, 0], ["Se", "4e", 0, 0, 0.4113], ["F", "4d", 0, 0.5, 0.25]], "relaxed_in": "r²SCAN", "starting_structure": "a calculated one from the Open Quantum Materials Database"}, "values": {"band_gap_eV": 1.83, "gap_type": "indirect", "valence_top_at": "zone-boundary point k = (0.5, 0, 0.5)", "conduction_bottom_at": "zone-boundary point k = (0, 0, 1)", "least_direct_gap_eV": 2.59, "least_direct_gap_at": "zone-boundary point k = (0, 0, 1)"}, "ground_state": {"method": "r²SCAN", "program": "dft", "energy_above_hull_meV_per_atom": 2, "band_gap_eV": 0.53, "magnetic_order": "antiferromagnetic"}, "run_times": {"this_property": ["HSE06 single point with band energies (9 atoms, 75 k-points, bands at 6 k-points, spin-polarised): 52 s on 16 vCPUs (AMD EPYC)."]}}